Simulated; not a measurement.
{"formula": "HfAu", "space_group": "P4/nmm", "property": "relaxed structure and ground state", "method": {"name": "revPBE+D3", "program": "dft", "in_general": "The crystal is relaxed with density functional theory in a plane-wave PAW code, using revPBE+D3, with spin. That is revPBE, a GGA functional, with the D3(BJ) correction for dispersion forces. DFT starts from a learned potential's guess (PET-MAD or PET-OMat) where that lies near the starting structure, and from the starting structure too where the guess goes far. A few collinear magnetic orders are tried wherever a moment survives, and the relaxation keeps the starting symmetry unless such an order lowers it. All this is at 0 K, for perfectly ordered crystals, without zero-point energy, spin–orbit coupling or a Hubbard U."}, "values": {"volume_Å3_per_atom": 18.81, "density_g_per_cm3": 16.57, "formation_energy_eV_per_atom": -0.547, "band_gap_eV": 0.0, "magnetic_order": "none"}, "structure": {"origin_choice": 2, "cell": {"a": 3.458, "c": 6.295}, "sites": [["Hf", "2c", 0.25, 0.25, 0.1459], ["Au", "2c", 0.25, 0.25, 0.6274]], "relaxed_in": "revPBE+D3", "starting_structure": "a calculated one from the Materials Project", "before_relaxation": {"space_group": "P4/nmm", "origin_choice": 2, "cell": {"a": 3.484, "c": 6.321}, "sites": [["Hf", "2c", 0.25, 0.25, 0.1484], ["Au", "2c", 0.25, 0.25, 0.6286]]}}, "notes_on_the_results": {"notes": ["Relaxed HfAu: space group P4/nmm, 4 atoms in the primitive cell, 18.81 Å³ per atom, 16.57 g/cm³", "Neighbours: Hf has 6 Au (4 at 2.83, 1 at 3.03 and 1 at 3.26 Å) and 8 Hf (4 at 3.06 and 4 at 3.46 Å). Au has 6 Hf (4 at 2.83, 1 at 3.03 and 1 at 3.26 Å) and 4 Au at 2.92 Å.", "Formation energy: −0.547 eV per atom, from hcp Hf (space group P6_3/mmc) and fcc Au (space group Fm-3m).", "Magnetism: no moments. No lower state came from starting with parallel spins.", "Band gap (revPBE+D3): none, so it is a metal. The density of states at the Fermi level, averaged over about 0.1 eV, is 0.49 per eV per atom."]}, "run_times": {"this_calculation": ["revPBE+D3 single point, 4 runs (4 atoms): from 4 s (392 k-points, light settings) to 11 s (392 k-points, spin-polarised, light settings) on 4 vCPUs, summing to 32 s.", "revPBE+D3 relaxation, 2 runs (4 atoms): 11 s (486 k-points, 6 steps) and 22 s (2,744 k-points, 5 steps) on 4 vCPUs.", "revPBE+D3 single point with band energies (4 atoms, 576 k-points, bands at 270 k-points): 12 s on 4 vCPUs (Intel Xeon).", "s-dftd3, D3 dispersion energies at several volumes (4 atoms): 1 s on 4 vCPUs (Intel Xeon).", "Together these used 5.2 vCPU-minutes."]}}